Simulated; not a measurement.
{"formula": "V12Au3Al", "space_group": "Pmmm", "property": "plasma frequency and Fermi velocity", "method": {"name": "r²SCAN", "program": "The DFT code and BoltzTraP2 26.3.1", "known_error": "In our tests on 28 metals, its plasma frequencies missed the measured ones by 13% in the median and were mostly too high, most of all in the magnets Fe and FeSn, at 1.7 and 2.6 times the measured."}, "notes": ["BoltzTraP2 interpolated the bands from 3250 irreducible k-points. The sums over the Fermi surface are at 300 K, without spin–orbit coupling, averaged over magnetic domains. The plasma frequency is Drude's, unscreened. All electrons are taken to have one mean free path λ, which isn't calculated. Correlations that make electrons heavier are left out.", "These are the figures of the magnetic order that is given, and can change much with that order.", "The remaining notes are on the crystal's structure and ground state.", "r²SCAN can give a metal moments that are too large, or that the real one lacks, and can choose the wrong order."], "caution": "The crystal's structure or ground state is in some doubt; see the notes after the results.", "structure": {"cell": {"a": 4.868, "b": 4.86, "c": 9.733}, "sites": [["V", "2i", 0.2495, 0, 0], ["V", "2j", 0.2561, 0, 0.5], ["V", "2r", 0, 0.5, 0.1232], ["V", "2r", 0, 0.5, 0.3743], ["V", "4v", 0.5, 0.2503, 0.2543], ["Au", "1f", 0.5, 0.5, 0], ["Au", "2q", 0, 0, 0.2502], ["Al", "1h", 0.5, 0.5, 0.5]], "relaxed_in": "r²SCAN", "starting_structure": "a calculated one from the Alexandria database"}, "values": {"plasma_frequency_eV": 1.5, "rms_fermi_velocity_1e5_m_per_s": 1.12, "resistivity_times_mean_free_path_1e-16_ohm_m2": 27.2, "lowest_plasma_frequency_eV": 1.24, "highest_plasma_frequency_eV": 1.62, "resistivity_times_mean_free_path_along_best_axis_1e-16_ohm_m2": 23.5, "resistivity_times_mean_free_path_along_worst_axis_1e-16_ohm_m2": 37.1}, "ground_state": {"method": "r²SCAN", "program": "dft", "energy_above_hull_meV_per_atom": 15, "magnetic_order": "antiferromagnetic"}, "notes_on_the_results": {"notes": ["The plasma frequency is 1.62 eV along a, 1.60 along b and 1.24 along c, with a root mean square of 1.50. On their own k-mesh, these sums have 0.99 states per eV and atom at the Fermi level.", "The resistivity times λ is 23.5 × 10⁻¹⁶ Ω m² along a, 24.6 along b and 37.1 along c, with a harmonic mean of 27.2.", "The remaining notes are on the crystal's structure and ground state.", "In its magnetic order, a distortion strains the crystal by up to 0.2% and shifts atoms by up to 0.05 Å, which is averaged out in the structure that is given."]}, "run_times": {"this_property": ["r²SCAN single point with band energies, 14 runs (16 atoms, 384 k-points, spin-polarised): from 2.3 min (bands at 162 k-points) to 4.6 min (bands at 320 k-points) on 16 vCPUs (AMD EPYC), summing to 50 min.", "BoltzTraP2, band interpolation and Boltzmann transport, 3 runs (16 atoms, 22 bands): from 7 s (162 irreducible k-points) to 12 s (1,202 irreducible k-points) on 4 vCPUs (AMD EPYC), summing to 26 s.", "BoltzTraP2, band interpolation and Boltzmann transport (16 atoms, 22 bands, 3,250 irreducible k-points): 38 s on 32 vCPUs (AMD EPYC).", "Together these used 14 vCPU-hours."]}}